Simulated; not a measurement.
{"formula": "Ag2InPaI8", "space_group": "P-1", "property": "electric field gradients and quadrupole couplings", "method": {"name": "r²SCAN+rVV10", "program": "dft", "known_error": "In our tests on 74 crystals, 83 quadrupole couplings of various elements lay typically 10% from the measured ones, and within 25% four times in five, though small ones can be far off."}, "notes": ["The gradients are for atoms at rest. Vzz is the tensor's principal value of largest size. A coupling is the size of eQVzz/h, for the isotope's tabulated quadrupole moment Q (Stone, IAEA, INDC(NDS)-0833, 2021). A site's number counts its element's sites in the structure's order.", "Spin–orbit coupling is left out, which can move the gradients at and beside In, Pa and I. In our tests it moved some heavy elements' by next to nothing, and Bi's in Bi₂Se₃ by over half.", "The remaining notes are on the crystal's structure and ground state.", "Few compounds of Pa have been made, so a missing competing phase is likelier than usual.", "Where empty 5f levels set the gap, that in r²SCAN+rVV10 can be far narrower than a hybrid functional's, and we haven't tested it against measurement.", "With spin–orbit coupling a gap in r²SCAN+rVV10 is usually too narrow, so it needn't be nearer the real one than the gap without."], "caution": "Some of these results are doubtful; see the notes after them.", "structure": {"cell": {"a": 7.301, "b": 7.546, "c": 9.447, "alpha": 69.92, "beta": 89.74, "gamma": 80.21}, "sites": [["Ag", "2i", 0.4837, 0.3465, 0.1575], ["In", "1a", 0, 0, 0], ["Pa", "1b", 0, 0, 0.5], ["I", "2i", 0.0939, 0.2666, 0.2044], ["I", "2i", 0.1248, 0.2329, 0.6595], ["I", "2i", 0.3748, 0.7618, 0.5393], ["I", "2i", 0.4221, 0.7486, 0.0937]], "relaxed_in": "r²SCAN+rVV10", "starting_structure": "a calculated one from the Alexandria database"}, "values": {"sites": {"Ag": {"Vzz_1e21_V_per_m2": -6.66, "asymmetry": 0.98}, "In": {"Vzz_1e21_V_per_m2": -4.67, "asymmetry": 0.69, "isotope": "115In", "quadrupole_coupling_size_MHz": 87.2, "highest_NQR_line_MHz": 14.0}, "Pa": {"Vzz_1e21_V_per_m2": null}, "I1": {"Vzz_1e21_V_per_m2": -12.5, "asymmetry": 0.64, "Vzz_axis": "at 74° to its shortest bond (to Pa)", "isotope": "127I", "quadrupole_coupling_size_MHz": 209, "highest_NQR_line_MHz": 58.6}, "I2": {"Vzz_1e21_V_per_m2": -13.6, "asymmetry": 0.69, "Vzz_axis": "at 90° to its shortest bond (to Pa)", "isotope": "127I", "quadrupole_coupling_size_MHz": 226, "highest_NQR_line_MHz": 62.9}, "I3": {"Vzz_1e21_V_per_m2": -16.7, "asymmetry": 0.95, "Vzz_axis": "at 89° to its shortest bond (to Ag)", "isotope": "127I", "quadrupole_coupling_size_MHz": 278, "highest_NQR_line_MHz": 74.1}, "I4": {"Vzz_1e21_V_per_m2": 22.1, "asymmetry": 0.71, "Vzz_axis": "at 31° to its shortest bond (to Ag)", "isotope": "127I", "quadrupole_coupling_size_MHz": 368, "highest_NQR_line_MHz": 102}}}, "ground_state": {"method": "r²SCAN+rVV10", "program": "dft", "energy_above_hull_meV_per_atom": 55, "magnetic_order": "none"}, "notes_on_the_results": {"notes": ["In 10²¹ V/m², Vzz comes out as −8.98 (asymmetry 0.67) at Pa. That isn't given as a value, since the f shell may be partly filled, and this calculation can't be relied on for which of its orbitals are filled.", "By Löwdin's projections, I2's p orbital along the axis of Vzz holds 1.78 electrons, and the two across it 1.65 each on average; I3's p orbital along the axis of Vzz holds 1.80 electrons, and the two across it 1.68 each on average; I4's p orbital along the axis of Vzz holds 1.73 electrons, and the two across it 1.84 each on average. These counts move charge from anions to cations, so they compare only between sites with like neighbours, and to about 0.03 electron. In our tests an imbalance of under 0.2 electron followed the gradient poorly.", "Where the asymmetry is near 1, Vzz's sign and axis say little."]}, "run_times": {"this_property": ["r²SCAN+rVV10 single point with electric field gradients (12 atoms, 100 k-points): 65 s on 16 vCPUs (Intel Xeon).", "r²SCAN+rVV10 single point (12 atoms, 100 k-points): 64 s on 16 vCPUs (Intel Xeon).", "Together these used 34 vCPU-minutes."]}}